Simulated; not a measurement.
{"molecule": "MoCl5(OSiMe3)", "what": "How pentachloro(trimethylsiloxo)molybdenum ionises, takes up an electron and breaks into ions, in the gas", "formula": "C3H9Cl5MoOSi", "ligands": {"OSiMe3": "trimethylsiloxo"}, "about": "Each species is calculated as one molecule in vacuum, in its lowest form found. Molecules are chosen to fill series, and some have never been made.", "series": ["The ions of MoCl5X, in the gas", "Ions by the loss of Cl from MoCl5X, in the gas", "Ions by the loss of X from MoCl5X, in the gas"], "method": {"program": "PySCF 2.15.1, with density fitting. Our own code converges most of its orbitals, by direct minimisation, moves the atoms, and does some of its sums in a faster order.", "structures": "Relaxed in ωB97X-D3(BJ) and def2-TZVP (def2-SVP on C and H past 12 atoms), with core potentials beyond Kr, and with diffuse s and p functions for an anion. Differences of its forces gave the harmonic vibrations. Hirshfeld's charges and spins rest on spherical, spin-restricted Hartree–Fock atoms in their ground configurations, with fractional fillings.", "search": "A neutral's shapes, conformers and spins were searched with the learned potential OrbMol-v2, and then with DFT. Each ion was relaxed in its likely spins, first in def2-SVP, from the neutral's structure, from forms that the potential proposed and, with up to 8 atoms, from stretched and bent ones. It's the lowest form that any start reached, even if its bonds changed. Other isomers weren't searched for, and may lie lower.", "energies": "Differences of single points on those structures, with all electrons and scalar relativity (X2C), in x2c-TZVPPall with diffuse s, p and d functions (on H, x2c-TZVPall with a diffuse s). Each electronic state is the lowest found in ωB97X-D3(BJ), and the other methods start from it. Open shells are unrestricted, and so is a singlet where that was found to lower it. The main method is ωB97M-V, whose VV10 term is added after convergence, and B2GP-PLYP is a double hybrid. Each species has the spin that is lowest in ωB97M-V, unless all three other functionals put another lower. PBE0, and r²SCAN more so, tend to spread a hole or an extra electron too widely, which makes such ions too stable. An anion counts only if it holds its electron, in ωB97M-V and at its own structure, since the energy of one that doesn't depends on the basis.", "shared_terms": "Every method's value includes the same spin–orbit shift, from two-component X2C with Boettger's screening, in a split-valence basis, with 30% exact and 70% non-collinear Slater exchange, whose spin part is scaled where a transition metal's spin would otherwise change. In tests that scaling itself lowered a state by up to 0.14 eV (2% of an ionisation energy), and which states had it isn't recorded. The shift can also miss much of a degenerate level's lowering, which matters most in small radicals of heavy metals. Adiabatic values and thresholds are for 0 K, with the same unscaled zero-point energies. Vertical ones have none. An affinity is positive where the anion lies below the neutral.", "neutrals_whose_search_was_refined_in_PBE0-D3(BJ)_in_dft": ["MoCl5(OSiMe3)", "MoCl5", "OSiMe3"]}, "checks_against_measurements": ["On 24 measured vertical ionisation energies of transition metals' compounds (d⁰ and d¹⁰ halides and oxides, metallocenes and two carbonyls), ωB97M-V is off by a mean of 0.22 eV (2.3%), which passes the limit of 5% that was set beforehand, as do its trends. It had no case like this one, so this counts as unchecked.", "On 23 measured adiabatic ionisation energies of transition metals' compounds (small oxides, carbonyls, Cp compounds and three monofluorides), ωB97M-V is off by a mean of 0.22 eV (2.9%), which passes the limit of 5% that was set beforehand, as do its trends. It had no case like this one, so this counts as unchecked.", "On 36 measured adiabatic electron affinities of transition metals' compounds (mostly oxides and carbonyls, with only two halides), ωB97M-V is off by a mean of 0.20 eV (9.8%), which passes the limit of 12% that was set beforehand, as do its trends. It had no case like this one, so this counts as unchecked.", "On 14 measured vertical detachment energies (two thirds of them of metal halides' closed-shell anions), ωB97M-V is off by a mean of 0.13 eV (2.7%), but that is too few to judge. It gave no value for 1 more. Its mean signed error is -2.0%, and its largest is 0.22 eV. Its differences between related molecules are 17% off, and 5 of the 5 that are clearly not zero have the right sign. The other methods' mean errors are PBE0-D3(BJ) 11.1% on 14, r²SCAN-D4 15.0% on 14, B2GP-PLYP-D3(BJ) 5.4% on 14, CCSD(T) 1.2% on 14.", "On 16 measured thresholds of dissociative ionisation (of halomethanes, three hydrides and three carbonyls), ωB97M-V is off by a mean of 0.25 eV (2.1%), which passes the limit of 3% that was set beforehand, as do its trends. It had no case like this one, so this counts as unchecked.", "Vertical affinities and the other thresholds have no check of their own."], "check_of_the_search": "120 of these molecules, of up to 25 atoms, were drawn at random and calculated again from other starts, with twice the search. Of 63 main-group ones, 59 kept their ionisation energies and adiabatic affinity within 0.05 eV (about 0.5% of an ionisation energy), and in 1 a value changed by over 0.2 eV or only one search found the ion. Of 57 with a transition metal, 54 kept their ionisation energies and adiabatic affinity within 0.05 eV (about 0.5% of an ionisation energy), and in none a value changed by over 0.2 eV or only one search found the ion.", "check_in_a_second_code": "Psi4 1.11 repeated ωB97M-V's single points for 56 small molecules drawn at random, from its own first guess and with no search for the electronic state. Of 99 adiabatic ionisation energies and affinities, 88 agree within 0.02 eV (about 0.2% of an ionisation energy, or 1% of an affinity), and 9 differ by over 0.1 eV. In 8 of those Psi4's total energies are the higher, as they would be if it stopped in a higher state. The median difference is 0.3 meV. ", "doubts": ["Some of these results are doubtful; see the notes after them."], "ionisation": {"vertical_ionisation_energy": {"eV": {"ωB97M-V": 10.3, "PBE0-D3(BJ)": 9.96, "r²SCAN-D4": 9.66, "B2GP-PLYP-D3(BJ)": 10.09}, "agreement": "They agree on its sign, and span 0.64 eV (6% of ωB97M-V's).", "of_which_eV": {"spin–orbit": -0.01}}, "adiabatic_ionisation_energy": {"eV": {"ωB97M-V": 9.21, "PBE0-D3(BJ)": 9.14, "r²SCAN-D4": 9.18, "B2GP-PLYP-D3(BJ)": 9.24}, "agreement": "They agree on its sign, and span 0.10 eV (1% of ωB97M-V's).", "of_which_eV": {"zero-point": 0.01, "spin–orbit": 0.0}}, "the_ion's_relaxation_from_the_neutral's_structure_in_ωB97M-V_eV": -1.11, "the_orbital_that_is_emptied_in_ωB97M-V": {"percent_on": {"Cl 3p": 98}, "rms_radius_Å": 2.1, "without_that_electron_it_is_a": "doublet"}}, "attachment": {"vertical_electron_affinity": {"eV": {"ωB97M-V": 4.45, "PBE0-D3(BJ)": 4.03, "r²SCAN-D4": 3.65, "B2GP-PLYP-D3(BJ)": 3.76}, "agreement": "They agree on its sign, and span 0.80 eV (18% of ωB97M-V's).", "of_which_eV": {"spin–orbit": 0.0}}, "adiabatic_electron_affinity": {"eV": {"ωB97M-V": 4.77, "PBE0-D3(BJ)": 4.34, "r²SCAN-D4": 4.04, "B2GP-PLYP-D3(BJ)": 4.1}, "agreement": "They agree on its sign, and span 0.73 eV (15% of ωB97M-V's).", "of_which_eV": {"zero-point": 0.02, "spin–orbit": 0.0}}, "anion's_vertical_detachment_energy": {"eV": {"ωB97M-V": 4.94, "PBE0-D3(BJ)": 4.48, "r²SCAN-D4": 4.06, "B2GP-PLYP-D3(BJ)": 4.14}, "agreement": "They agree on its sign, and span 0.88 eV (18% of ωB97M-V's).", "of_which_eV": {"spin–orbit": 0.0}}, "the_ion's_relaxation_from_the_neutral's_structure_in_ωB97M-V_eV": -0.3, "the_extra_electron's_orbital_in_the_relaxed_anion_in_ωB97M-V": {"percent_on": {"Mo 4d": 60, "Cl 3p": 37}, "rms_radius_Å": 1.8, "without_that_electron_it_is_a": "singlet"}}, "breaking": {"a_threshold_is": "The least energy that an electron has to bring, for two parts at rest in their lowest forms. An ion can appear later than that, since no barrier or rate of breaking is calculated, and attachment happens only at the molecule's resonances, which aren't calculated either. A negative threshold means that the step gives out energy. To break a bond into neutrals or an ion pair, an electron usually has to excite the molecule first, which can take several eV more than the energy given. Only the breaks that are listed were calculated, and another, such as one within a ligand or the loss of H2 or HX, may need less.", "breaks": [{"parts": [{"species": "MoCl4(OSiMe3)", "name": "tetrachloro(trimethylsiloxo)molybdenum", "spins": {"MoCl4(OSiMe3)": "doublet", "MoCl4(OSiMe3)⁺": "singlet", "MoCl4(OSiMe3)⁻": "triplet"}, "in_ωB97M-V_eV": {"adiabatic ionisation energy": 8.74, "adiabatic electron affinity": 3.67}}, {"species": "Cl", "name": "chlorine atom", "spins": {"Cl": "doublet", "Cl⁺": "triplet", "Cl⁻": "singlet"}, "in_ωB97M-V_eV": {"adiabatic ionisation energy": 12.99, "adiabatic electron affinity": 3.59}}], "thresholds": [{"bond dissociation energy at 0 K": "MoCl5(OSiMe3) → MoCl4(OSiMe3) + Cl", "eV": {"ωB97M-V": 0.96, "PBE0-D3(BJ)": 1.33, "r²SCAN-D4": 1.75, "B2GP-PLYP-D3(BJ)": 1.63}, "agreement": "They agree on its sign, and span 0.79 eV (82% of ωB97M-V's).", "of_which_eV": {"zero-point": -0.03, "spin–orbit": -0.04}}, {"dissociative ionisation": "e⁻ + MoCl5(OSiMe3) → MoCl4(OSiMe3)⁺ + Cl + 2 e⁻", "eV": {"ωB97M-V": 9.7, "PBE0-D3(BJ)": 9.75, "r²SCAN-D4": 9.89, "B2GP-PLYP-D3(BJ)": 9.84}, "agreement": "They agree on its sign, and span 0.19 eV (2% of ωB97M-V's).", "of_which_eV": {"zero-point": -0.03, "spin–orbit": -0.04}, "dissociation_energy_of_MoCl5(OSiMe3)⁺_into_these_in_ωB97M-V_eV": 0.49}, {"dissociative ionisation": "e⁻ + MoCl5(OSiMe3) → MoCl4(OSiMe3) + Cl⁺ + 2 e⁻", "eV": {"ωB97M-V": 13.95, "PBE0-D3(BJ)": 14.3, "r²SCAN-D4": 14.78, "B2GP-PLYP-D3(BJ)": 14.51}, "agreement": "They agree on its sign, and span 0.83 eV (6% of ωB97M-V's).", "of_which_eV": {"zero-point": -0.03, "spin–orbit": -0.01}, "dissociation_energy_of_MoCl5(OSiMe3)⁺_into_these_in_ωB97M-V_eV": 4.74}, {"dissociative attachment": "e⁻ + MoCl5(OSiMe3) → MoCl4(OSiMe3)⁻ + Cl", "eV": {"ωB97M-V": -2.71, "PBE0-D3(BJ)": -2.09, "r²SCAN-D4": -1.51, "B2GP-PLYP-D3(BJ)": -1.69}, "agreement": "They agree on its sign, and span 1.20 eV (44% of ωB97M-V's).", "of_which_eV": {"zero-point": -0.06, "spin–orbit": -0.04}, "dissociation_energy_of_MoCl5(OSiMe3)⁻_into_these_in_ωB97M-V_eV": 2.06}, {"dissociative attachment": "e⁻ + MoCl5(OSiMe3) → MoCl4(OSiMe3) + Cl⁻", "eV": {"ωB97M-V": -2.62, "PBE0-D3(BJ)": -2.19, "r²SCAN-D4": -1.82, "B2GP-PLYP-D3(BJ)": -1.88}, "agreement": "They agree on its sign, and span 0.80 eV (31% of ωB97M-V's).", "of_which_eV": {"zero-point": -0.03, "spin–orbit": 0.0}, "dissociation_energy_of_MoCl5(OSiMe3)⁻_into_these_in_ωB97M-V_eV": 2.14}, {"ion pair": "e⁻ + MoCl5(OSiMe3) → MoCl4(OSiMe3)⁺ + Cl⁻ + e⁻", "eV": {"ωB97M-V": 6.11, "PBE0-D3(BJ)": 6.23, "r²SCAN-D4": 6.32, "B2GP-PLYP-D3(BJ)": 6.33}, "agreement": "They agree on its sign, and span 0.22 eV (4% of ωB97M-V's).", "of_which_eV": {"zero-point": -0.03, "spin–orbit": 0.0}}]}, {"parts": [{"species": "MoCl5", "name": "molybdenum pentachloride", "spins": {"MoCl5": "doublet", "MoCl5⁺": "singlet", "MoCl5⁻": "triplet"}, "in_ωB97M-V_eV": {"adiabatic ionisation energy": 9.47, "adiabatic electron affinity": 4.39}}, {"species": "OSiMe3", "name": "trimethylsiloxyl radical", "spins": {"OSiMe3": "doublet", "OSiMe3⁺": "singlet", "OSiMe3⁻": "singlet"}, "in_ωB97M-V_eV": {"adiabatic ionisation energy, to OSiMe3⁺ (rearranged)": 5.95, "adiabatic electron affinity": 2.89}, "notes": ["OSiMe3⁺ has 1 stretched or broken Si–C bond (2.78 Å) and 1 new C–O contact at a bonding distance (1.45 Å).", "In the search's def2-SVP, the lowest form with the neutral's bonds is a triplet 3.8 eV higher, which may not be a minimum."]}], "thresholds": [{"bond dissociation energy at 0 K": "MoCl5(OSiMe3) → MoCl5 + OSiMe3", "eV": {"ωB97M-V": 2.31, "PBE0-D3(BJ)": 2.5, "r²SCAN-D4": 2.76, "B2GP-PLYP-D3(BJ)": 3.03}, "agreement": "They agree on its sign, and span 0.72 eV (31% of ωB97M-V's).", "of_which_eV": {"zero-point": -0.08, "spin–orbit": -0.02}}, {"dissociative ionisation": "e⁻ + MoCl5(OSiMe3) → MoCl5⁺ + OSiMe3 + 2 e⁻", "eV": {"ωB97M-V": 11.77, "PBE0-D3(BJ)": 11.67, "r²SCAN-D4": 11.64, "B2GP-PLYP-D3(BJ)": 11.91}, "agreement": "They agree on its sign, and span 0.27 eV (2% of ωB97M-V's).", "of_which_eV": {"zero-point": -0.07, "spin–orbit": 0.0}, "dissociation_energy_of_MoCl5(OSiMe3)⁺_into_these_in_ωB97M-V_eV": 2.56}, {"dissociative ionisation": "e⁻ + MoCl5(OSiMe3) → MoCl5 + OSiMe3⁺ (rearranged) + 2 e⁻", "eV": {"ωB97M-V": 8.26, "PBE0-D3(BJ)": 8.53, "r²SCAN-D4": 8.9, "B2GP-PLYP-D3(BJ)": 8.93}, "agreement": "They agree on its sign, and span 0.67 eV (8% of ωB97M-V's).", "of_which_eV": {"zero-point": 0.02, "spin–orbit": -0.02}, "dissociation_energy_of_MoCl5(OSiMe3)⁺_into_these_in_ωB97M-V_eV": -0.96}, {"dissociative attachment": "e⁻ + MoCl5(OSiMe3) → MoCl5⁻ + OSiMe3", "eV": {"ωB97M-V": -2.09, "PBE0-D3(BJ)": -1.6, "r²SCAN-D4": -1.13, "B2GP-PLYP-D3(BJ)": -0.95}, "agreement": "They agree on its sign, and span 1.14 eV (55% of ωB97M-V's).", "of_which_eV": {"zero-point": -0.1, "spin–orbit": 0.0}, "dissociation_energy_of_MoCl5(OSiMe3)⁻_into_these_in_ωB97M-V_eV": 2.68}, {"dissociative attachment": "e⁻ + MoCl5(OSiMe3) → MoCl5 + OSiMe3⁻", "eV": {"ωB97M-V": -0.59, "PBE0-D3(BJ)": -0.24, "r²SCAN-D4": -0.01, "B2GP-PLYP-D3(BJ)": 0.07}, "agreement": "They disagree on its sign, and span 0.66 eV (112% of ωB97M-V's).", "of_which_eV": {"zero-point": -0.1, "spin–orbit": -0.02}, "dissociation_energy_of_MoCl5(OSiMe3)⁻_into_these_in_ωB97M-V_eV": 4.18}, {"ion pair": "e⁻ + MoCl5(OSiMe3) → MoCl5⁻ + OSiMe3⁺ (rearranged) + e⁻", "eV": {"ωB97M-V": 3.86, "PBE0-D3(BJ)": 4.44, "r²SCAN-D4": 5.01, "B2GP-PLYP-D3(BJ)": 4.95}, "agreement": "They agree on its sign, and span 1.15 eV (30% of ωB97M-V's).", "of_which_eV": {"zero-point": 0.0, "spin–orbit": 0.0}}]}], "notes": ["In ωB97M-V the lowest dissociative ionisation here is e⁻ + MoCl5(OSiMe3) → MoCl5 + OSiMe3⁺ (rearranged) + 2 e⁻, at 8.26 eV. It's the lowest in the other methods too.", "Of the thresholds given, the lowest whose ion keeps its own bonds is e⁻ + MoCl5(OSiMe3) → MoCl4(OSiMe3)⁺ + Cl + 2 e⁻, at 9.70 eV.", "In ωB97M-V the form found of MoCl5(OSiMe3)⁺ lies 0.96 eV above MoCl5 and OSiMe3⁺ (rearranged), so it's at best metastable, and a loose complex of those would be lower.", "In ωB97M-V the lowest dissociative attachment here is e⁻ + MoCl5(OSiMe3) → MoCl4(OSiMe3)⁻ + Cl, at -2.71 eV. Another is lower in PBE0-D3(BJ), r²SCAN-D4 and B2GP-PLYP-D3(BJ)."]}, "structures": [{"species": "MoCl5(OSiMe3)", "spin": "singlet", "in_ωB97X-D3(BJ)": {"parts": [{"part": "Mo", "count": 1, "Hirshfeld_charge_e": 0.79}, {"part": "Cl", "count": 1, "distances_Å": {"Mo–Cl": 2.327}, "Hirshfeld_charge_e": -0.18}, {"part": "Cl", "count": 3, "distances_Å": {"Mo–Cl": 2.288}, "Hirshfeld_charge_e": -0.18}, {"part": "Cl", "count": 1, "distances_Å": {"Mo–Cl": 2.269}, "Hirshfeld_charge_e": -0.15}, {"part": "OSiMe3", "count": 1, "distances_Å": {"Mo–O": 1.767}, "Hirshfeld_charge_e": 0.05}], "angles_degrees": {"Cl–Mo–Cl": [85, 89, 91, 92, 177], "Cl–Mo–O": [86, 91, 97, 171]}, "zero_point_energy_eV": 3.354, "atoms_Å": "Mo 0.000 0.000 0.000; Cl -0.626 -2.062 -0.877; Cl -2.144 0.627 -0.499; Cl 0.491 2.053 0.833; Cl -0.713 -0.625 2.083; Cl 0.644 0.733 -2.070; C 4.270 -1.133 1.020; Si 2.793 -1.959 0.263; C 3.021 -2.386 -1.524; C 2.099 -3.326 1.300; O 1.586 -0.726 0.280; H 4.049 -0.796 2.045; H 5.120 -1.832 1.065; H 4.578 -0.258 0.426; H 3.313 -1.498 -2.105; H 2.092 -2.790 -1.951; H 3.814 -3.144 -1.631; H 1.178 -3.728 0.853; H 2.833 -4.144 1.385; H 1.863 -2.967 2.314"}}, {"species": "MoCl5(OSiMe3)⁺", "spin": "doublet", "⟨S²⟩_in_ωB97M-V": 0.76, "starts_relaxed": {"by the learned potential": 24, "by DFT": 3}, "in_ωB97X-D3(BJ)": {"parts": [{"part": "Mo", "count": 1, "Hirshfeld_charge_e": 0.81, "Hirshfeld_spin": 0.0}, {"part": "Cl", "count": 1, "distances_Å": {"Mo–Cl": 2.451}, "Hirshfeld_charge_e": -0.01, "Hirshfeld_spin": 0.45}, {"part": "Cl", "count": 1, "distances_Å": {"Mo–Cl": 2.481}, "Hirshfeld_charge_e": 0.02, "Hirshfeld_spin": 0.55}, {"part": "Cl", "count": 1, "distances_Å": {"Mo–Cl": 2.184}, "Hirshfeld_charge_e": 0.01, "Hirshfeld_spin": 0.0}, {"part": "Cl", "count": 2, "distances_Å": {"Mo–Cl": 2.237}, "Hirshfeld_charge_e": -0.05, "Hirshfeld_spin": 0.0}, {"part": "OSiMe3", "count": 1, "distances_Å": {"Mo–O": 1.716}, "Hirshfeld_charge_e": 0.27, "Hirshfeld_spin": 0.0}], "angles_degrees": {"Cl–Mo–Cl": [62, 83, 95, 157, 164], "Cl–Mo–O": [95, 109, 157]}, "zero_point_energy_eV": 3.36, "atoms_Å": "Mo 0.000 0.000 0.000; Cl -1.016 -1.984 -1.021; Cl -2.363 0.158 -0.738; Cl 0.088 2.055 0.735; Cl -0.917 -0.820 1.868; Cl 0.421 0.553 -2.127; C 4.232 -1.291 0.932; Si 2.746 -2.088 0.196; C 2.826 -2.430 -1.613; C 1.920 -3.374 1.226; O 1.526 -0.741 0.257; H 4.049 -0.966 1.968; H 5.059 -2.020 0.951; H 4.565 -0.425 0.339; H 3.160 -1.547 -2.180; H 1.858 -2.766 -2.014; H 3.559 -3.236 -1.790; H 0.957 -3.690 0.796; H 2.572 -4.262 1.275; H 1.754 -3.025 2.256"}}, {"species": "MoCl5(OSiMe3)⁻", "spin": "doublet", "⟨S²⟩_in_ωB97M-V": 0.76, "starts_relaxed": {"by the learned potential": 24, "by DFT": 2}, "in_ωB97X-D3(BJ)": {"parts": [{"part": "Mo", "count": 1, "Hirshfeld_charge_e": 0.69, "Hirshfeld_spin": 0.81}, {"part": "Cl", "count": 1, "distances_Å": {"Mo–Cl": 2.4}, "Hirshfeld_charge_e": -0.3, "Hirshfeld_spin": 0.05}, {"part": "Cl", "count": 1, "distances_Å": {"Mo–Cl": 2.321}, "Hirshfeld_charge_e": -0.27, "Hirshfeld_spin": -0.01}, {"part": "Cl", "count": 1, "distances_Å": {"Mo–Cl": 2.324}, "Hirshfeld_charge_e": -0.29, "Hirshfeld_spin": 0.06}, {"part": "Cl", "count": 2, "distances_Å": {"Mo–Cl": 2.355}, "Hirshfeld_charge_e": -0.31, "Hirshfeld_spin": 0.06}, {"part": "OSiMe3", "count": 1, "distances_Å": {"Mo–O": 1.795}, "Hirshfeld_charge_e": -0.2, "Hirshfeld_spin": -0.02}], "angles_degrees": {"Cl–Mo–Cl": [86, 89, 90, 92, 177, 179], "Cl–Mo–O": [87, 91, 96, 172]}, "zero_point_energy_eV": 3.334, "atoms_Å": "Mo 0.000 0.000 0.000; Cl -0.545 -2.160 -0.894; Cl -2.182 0.574 -0.540; Cl 0.425 2.123 0.845; Cl -0.733 -0.692 2.128; Cl 0.684 0.718 -2.138; C 4.321 -1.183 1.006; Si 2.762 -1.898 0.265; C 3.020 -2.348 -1.519; C 2.111 -3.294 1.304; O 1.640 -0.655 0.324; H 4.142 -0.855 2.042; H 5.131 -1.932 1.014; H 4.661 -0.312 0.425; H 3.328 -1.460 -2.092; H 2.080 -2.718 -1.953; H 3.798 -3.123 -1.618; H 1.166 -3.666 0.883; H 2.840 -4.121 1.352; H 1.908 -2.941 2.327"}}], "notes_on_the_results": {"doubts": ["ωB97M-V lies 0.62 eV outside the other functionals' range for e⁻ + MoCl5(OSiMe3) → MoCl4(OSiMe3)⁻ + Cl (and over 0.3 eV for the vertical electron affinity, the adiabatic electron affinity, the anion's vertical detachment energy and 6 more thresholds), so the main value is unsure. In smaller compounds of transition metals where it did so, CCSD(T) usually lay towards the others."]}, "run_times": ["ωB97X-D3(BJ) relaxations of a neutral species, with its vibrations, and its single points in four functionals and with spin–orbit coupling, and its ions at that structure, its Hartree–Fock orbitals and its dipole in small fields, in PySCF, 2 runs (19 to 20 atoms): 2,408 to 4,006 s each on 16 vCPUs (AMD EPYC).", "search over the ions' shapes, conformers and spins, with the learned potential OrbMol-v2, 4 runs (6 to 20 atoms): 33 to 227 s each on 4 vCPUs (AMD EPYC).", "ωB97X-D3(BJ) relaxations of a cation, with its vibrations, and its single points in four functionals and with spin–orbit coupling, in PySCF, 2 runs (19 to 20 atoms): 2,642 to 4,261 s each on 16 vCPUs (AMD EPYC, Intel Xeon).", "ωB97X-D3(BJ) relaxations of an anion, with its vibrations, and its single points in four functionals and with spin–orbit coupling, in PySCF, 2 runs (19 to 20 atoms): 4,025 to 4,183 s each on 16 vCPUs (AMD EPYC).", "search over shapes, conformers and spins, with the learned potential OrbMol-v2 (19 atoms): 64 s on 4 vCPUs (AMD EPYC).", "ωB97X-D3(BJ) relaxations of a neutral species, with its vibrations, and its single points in four functionals and with spin–orbit coupling, and its ions at that structure, its Hartree–Fock orbitals and its dipole in small fields, in PySCF, 2 runs (1 to 14 atoms): 20 to 1,105 s each on 4 vCPUs (AMD EPYC).", "ωB97X-D3(BJ) relaxations of a cation, with its vibrations, and its single points in four functionals and with spin–orbit coupling, in PySCF, 2 runs (1 to 14 atoms): 14 to 470 s each on 4 vCPUs (AMD EPYC).", "ωB97X-D3(BJ) relaxations of an anion, with its vibrations, and its single points in four functionals and with spin–orbit coupling, in PySCF, 2 runs (1 to 14 atoms): 13 to 505 s each on 4 vCPUs (AMD EPYC).", "ωB97X-D3(BJ) relaxations of a neutral species, with its vibrations, and its single points in four functionals and with spin–orbit coupling, and its ions at that structure, its Hartree–Fock orbitals and its dipole in small fields, in PySCF (6 atoms): 1,375 s on 8 vCPUs (Intel Xeon).", "ωB97X-D3(BJ) relaxations of a cation, with its vibrations, and its single points in four functionals and with spin–orbit coupling, in PySCF (6 atoms): 2,160 s on 8 vCPUs (AMD EPYC).", "ωB97X-D3(BJ) relaxations of an anion, with its vibrations, and its single points in four functionals and with spin–orbit coupling, in PySCF (6 atoms): 1,969 s on 8 vCPUs (AMD EPYC)."]}